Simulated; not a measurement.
{"formula": "Ba4Mn2PtO10", "space_group": "Cmce", "property": "altermagnetism and spin splitting", "method": {"name": "r²SCAN+U (U = 1.7 eV on Mn)", "program": "dft", "known_error": "Its classing of a given order agreed with a second analysis for all 137 antiferromagnets in our tests, so it is as sure as the calculated order and structure."}, "notes": ["The values leave out spin–orbit coupling.", "The remaining notes are on the crystal's structure and ground state.", "In our tests on oxides, the gap in r²SCAN with a U missed measured ones by 0.5 eV on average, and was about as often too wide as too narrow.", "With spin–orbit coupling a gap in r²SCAN+U is usually too narrow, so it needn't be nearer the real one than the gap without.", "r²SCAN+U can choose the wrong magnetic order, or give one to a crystal that really has none."], "caution": "The crystal's structure or ground state is in some doubt; see the notes after the results.", "structure": {"cell": {"a": 5.689, "b": 13.194, "c": 13.088}, "sites": [["Ba", "8f", 0, 0.0326, 0.3575], ["Ba", "8f", 0, 0.239, 0.1141], ["Mn", "8f", 0, 0.1313, 0.844], ["Pt", "4a", 0, 0, 0], ["O", "8e", 0.25, 0.3782, 0.25], ["O", "8f", 0, 0.0301, 0.1516], ["O", "8f", 0, 0.2322, 0.3468], ["O", "16g", 0.2216, 0.1111, 0.9567]], "relaxed_in": "r²SCAN+U (U = 1.7 eV on Mn)", "starting_structure": "a guess, made by putting other elements into another crystal's structure, and relaxing or resizing it with learned potentials"}, "values": {"is_altermagnet": false, "largest_spin_moment_within_a_sphere_μB": 2.47, "best_other_order_less_best_altermagnet_meV_per_magnetic_atom": -1.2}, "ground_state": {"method": "r²SCAN+U", "program": "dft", "energy_above_hull_meV_per_atom": 0, "magnetic_order": "antiferromagnetic"}, "notes_on_the_results": {"notes": ["In the calculated order, spins are opposed in all of the Mn–Mn pairs at 3.76 Å and in all at 5.35 Å. The real crystal's pattern can be another.", "It isn't an altermagnet, since an inversion takes one spin's atoms to the other's, which makes the two spins' bands the same at every k-point. Of the orders that were searched, the best altermagnet lies 1.2 meV per Mn higher. That compares the best order of each sort on the structure and k-points of the search's rougher runs, and so leaves out what each gains by relaxing.", "The remaining notes are on the crystal's structure and ground state.", "The ground state's band edges weren't searched for again with spin–orbit coupling, so its gap with that may be too wide."]}}